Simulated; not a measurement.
{"formula": "CdZnSe2", "space_group": "P-4m2", "property": "point defect", "of": {"defect": "Se vacancy"}, "method": {"name": "DD-RSH-CAM supercell at one k-point, with the atoms held where r²SCAN+rVV10 left them after a search in PBEsol, and corrected for its size", "program": "VASP 6.6.1, with our DFT code for the band gap and the permittivities, and pydefect 0.10.1 for the correction", "known_error": "Seven anion vacancies' levels were 0.2 eV from measured ones on average."}, "notes": ["Charges from +2 to 0 were calculated, in a supercell of 48 atoms whose images lie 11.0 Å apart. There, at one mean-value k-point, away from Γ, VASP relaxed seven defect structures with PBEsol, and then, with r²SCAN+rVV10, the best at each charge that the defect held. A relaxation stops, often at its first step in the second functional, once it is predicted to gain under 4 meV more in the first or 8 meV in the second, and that gain is counted. One that runs out of steps may have up to 50 meV left. The size correction (after Kumagai and Oba) uses a static permittivity of 9.6 to 9.8 by axis.", "The remaining notes are on the crystal's structure and ground state.", "The gap in r²SCAN+rVV10 is typically 20 to 30% too narrow, by our tests."], "caution": "Some of these results are doubtful; see the notes after them.", "structure": {"cell": {"a": 4.125, "c": 5.939}, "sites": [["Cd", "1a", 0, 0, 0], ["Zn", "1c", 0.5, 0.5, 0.5], ["Se", "2g", 0, 0.5, 0.2739]], "relaxed_in": "r²SCAN+rVV10", "starting_structure": "a calculated one from the Materials Project"}, "values": {"host_band_gap_eV": 2.38, "stable_charges": [2, 0], "further_charges_may_be_stable": true, "transition_levels": [{"charges": "+2/0", "above_valence_band_eV": 1.3, "below_conduction_band_eV": 1.08}]}, "ground_state": {"method": "r²SCAN+rVV10", "program": "our DFT code", "energy_above_hull_meV_per_atom": 14, "magnetic_order": "none"}, "notes_on_the_results": {"notes": ["VASP then ran DD-RSH-CAM on three of the defect's structures and on the perfect cell, with the atoms held. Those are the states that were stable in r²SCAN or might become so, and the hybrid hasn't tested any other charge. The valence-band top is the perfect cell's highest level, moved by r²SCAN's step from its k-point to the true top, and the gap of 2.4 eV is DD-RSH-CAM's by our DFT code. DD-RSH-CAM's share of exact exchange falls from 100% at short range to 15% at long range, which is the inverse of the crystal's electronic permittivity, and is half way between at 0.4 Å.", "As the Fermi level rises through the gap, the defect's charge goes from +2 to 0. (+2/0) lies 1.30 eV above the valence-band top and 1.08 eV below the conduction-band bottom. It takes more than one electron at once (negative U), and there the charge +1 lies 0.31 eV higher. No negative state was found to be stable in the gap.", "Counting from the valence-band top, the study from r²SCAN+rVV10's energies, in HSE06's gap of 1.8 eV, has (+2/0) at 0.81 eV. That puts (+2/0) 1.03 eV below HSE06's conduction-band bottom.", "At a charge of +2, its 2 nearest Zn (at first 2.46 Å away) move about 0.65 Å outwards, and its 2 nearest Cd (at first 2.63 Å away) move about 0.55 Å outwards. At a charge of 0, its 2 nearest Zn (at first 2.46 Å away) move about 0.5 Å outwards, and its 2 nearest Cd (at first 2.63 Å away) move about 0.75 Å inwards.", "No run was made at a negative charge, since the search stops where PBEsol shows no level of the defect's own for more electrons, so such a state isn't ruled out. Not every starting structure settled in the search for a distortion that traps an electron at a charge of +2, so a lower state at a charge of +1 may have been missed.", "The remaining notes are on the crystal's structure and ground state.", "Another structure of this formula, one built by analogy in space group I-42d, lies 10 meV per atom below the crystal."]}, "run_times": {"this_property": ["Our DFT code, r²SCAN DFPT permittivity and Born charges with their ground state (4 atoms, 216 k-points, 1,000-point k-mesh for the density and further k-points of its own for the field's response): 58 s on 4 vCPUs (AMD EPYC).", "Our DFT code, RPA@r²SCAN dielectric matrix at one q-point with its ground state (4 atoms, 4 k-points, 907 empty bands, 150 eV screening cutoff): 8 s on 16 vCPUs (AMD EPYC).", "Our DFT code, DD-RSH-CAM single point (4 atoms, 245 k-points): 34 s on 16 vCPUs (AMD EPYC).", "Our DFT code, r²SCAN single point, 2 runs (4 atoms): 8 s (96 k-points) and 8 s (392 k-points) on 4 vCPUs (AMD EPYC).", "Our DFT code, r²SCAN single point with band energies, 3 runs (4 atoms): from 6 s (96 k-points, bands at 3 k-points) to 13 s (245 k-points, bands at 4 k-points) on 4 vCPUs, summing to 28 s.", "Our DFT code, HSE06 single point (4 atoms, 245 k-points): 20 s on 16 vCPUs (AMD EPYC).", "Our DFT code, r²SCAN DFPT Γ-point phonons, permittivity and Born charges with their ground state (4 atoms, 216 k-points, 1,000-point k-mesh for the density and further k-points of its own for the field's response): 3.3 min on 4 vCPUs (Intel Xeon).", "pydefect, finite-size charge corrections, 9 runs: 2 to 3 s each on 4 vCPUs, summing to 19 s.", "Its runs, timed or not, include those on the perfect crystal, and the semilocal search for the defect's structures."]}}